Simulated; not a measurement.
{"material": "amorphous Al₈₂Si₁₈ oxide", "family": "amorphous high-κ oxides", "design": {"base": "Al", "second": "Si", "second_percent": 18, "third": null, "third_percent": 0, "fourth": null, "fourth_percent": 0, "nitrogen": 0}, "nominal_atomic_percent": {"Al": 31.66, "O": 61.39, "Si": 6.95}, "method": "The learned potential PET-MAD-S 1.6 cooled 6 melts of about 101 atoms (starting temperature 3100 to 3700 K) at 69 to 82 K/ps, with its pressure corrected to DFT's, to 45% of their starting temperature, and then to 300 K in a few ps. r²SCAN+rVV10 then relaxed each glass's atoms and volume at 0 K. Springs kept the hot anions from pairing. So fast a quench leaves more disorder than a real glass has, and the composition may really crystallise or unmix. VASP then calculated the cells in r²SCAN+rVV10 at one k-point, without spin. A cell counts as relaxed if no force is over 0.15 eV/Å. A learned potential proposes how the ions follow a strain or a field, and directions in which it slides are pinned. That can leave one cell's modulus a fifth too high. The moduli are Voigt's averages, an upper bound. Neighbours are counted within 1.32 times the cation's usual distance to its three nearest anions, and their means are over the cations. The mean bond length averages each kind of bond's median. The formation energy is from the elements' crystals and molecules, whose runs had their own cutoff and k-meshes, with no correction. The electrons' responses are plain r²SCAN's. The spectrum is of independent electrons on a finer mesh, with the empty bands raised by HSE06's shift. Tauc's line is fitted where α is 30,000 to 200,000 per cm, and no gap is given where it ends well below the cells' lowest transitions. The index is at 633 nm, from ε∞ in a finite field, with that spectrum's dispersion.", "check_against_measurements": {"summary": "Against measurements on dense films and bulk glasses of oxides and oxynitrides, this method's mean error, and its root-mean-square error in a change, were: density 1% low and 5% (45 cases); Young's modulus 18% low and 21% (29 cases); index 1% high and 3% (34 cases); dielectric constant κ 3% low and 37% (76 cases); Tauc gap 13% low and 23% (31 cases, and 1 with no value). Over amorphous materials of all sorts, they were 1% high and 2% for 50 bond lengths, and 1% high and 13% for 53 coordination numbers. No formation energy or thermal conductivity was compared.", "properties": {"density": {"bar": "met", "least_change_taken_as_resolved": "12%"}, "Young's modulus": {"bar": "missed, with an error in a change of 21% (23% among films), against a bar of 11% and 64% for predicting no change", "least_change_taken_as_resolved": "26%"}, "refractive index": {"bar": "missed, with an error in a change of 4.1% among films, against a bar of 3.5% and 19% for predicting no change", "least_change_taken_as_resolved": "7%"}, "dielectric constant κ": {"bar": "missed, with an error in a change of 37% (45% among films), against a bar of 15% and 90% for predicting no change", "least_change_taken_as_resolved": "57%"}, "Tauc gap": {"bar": "missed, with an error in a change of 23%, against a bar of 9% and 39% for predicting no change", "least_change_taken_as_resolved": "26%"}, "mean bond length": {"bar": "missed, with an error in a change of 2.7% among films, against a bar of 2% and 22% for predicting no change", "least_change_taken_as_resolved": "4%"}, "mean coordination number": {"bar": "missed, with an error in a change of 13% (15% among films), against a bar of 10% and 69% for predicting no change", "least_change_taken_as_resolved": "17%"}}}, "density_g_per_cm3": {"mean": 3.046, "standard_error": 0.044, "cells": 6}, "youngs_modulus_gpa": {"mean": 135.633, "standard_error": 6.137, "cells": 6}, "refractive_index": {"mean": 1.641, "standard_error": 0.009, "cells": 4}, "static_dielectric_constant": {"mean": 7.596, "standard_error": 0.368, "cells": 4}, "tauc_gap_ev": {"mean": 5.824, "standard_error": 0.053, "cells": 4}, "mean_coordination": {"mean": 4.509, "standard_error": 0.048, "cells": 6}, "mean_bond_length_angstrom": {"mean": 1.784, "standard_error": 0.004, "cells": 6}, "formation_energy_ev_per_atom": {"mean": -3.151, "standard_error": 0.004, "cells": 6}, "reuss_lower_bound_on_youngs_modulus_gpa": 111.875, "neighbours": {"Al": {"O": {"number": 4.609, "median_distance_angstrom": 1.813}}, "O": {"Al": {"number": 2.379, "median_distance_angstrom": 1.813}, "Si": {"number": 0.457, "median_distance_angstrom": 1.634}}, "Si": {"O": {"number": 4.048, "median_distance_angstrom": 1.634}}}, "spectrum": {"note": "Near and below the gap it includes the defect states that so fast a quench leaves.", "photon_energy_ev": [4.8, 5.3, 5.8, 6.3, 6.8, 7.3, 7.8, 8.3, 8.8], "epsilon_2": [0.0, 0.0, 0.012, 0.057, 0.152, 0.306, 0.497, 0.7, 0.866]}, "notes_on_the_results": {"remarks": ["HSE06's highest filled and lowest empty levels at Γ, which may be a defect's, lie 5.60, 5.79, 5.42, 5.75 eV apart in the cells. It puts the six levels on each side of the gap 1.14 eV further apart, on average, than r²SCAN does.", "Tauc's line is fitted to the cells' mean r²SCAN spectrum of independent electrons, raised by that much, where α is 30,000 to 200,000 cm⁻¹. α first reaches 10,000 cm⁻¹ at 6.30 eV and 100,000 cm⁻¹ at 7.80 eV.", "The cells' own indices are 1.641, 1.618, 1.643, 1.662, and those cells' mean density is 3.015 g/cm³."]}, "run_times": ["melt and quench on the learned potential PET-MAD-S 1.6, 6 runs (101 atoms): 2,700 to 3,076 s each on 4 vCPUs (Intel Xeon).", "r²SCAN+rVV10 relaxation in VASP, 6 runs (101 atoms): 212 to 840 s each on 16 vCPUs (AMD EPYC, Intel Xeon).", "r²SCAN response to a field in VASP, 4 runs (101 atoms): 374 to 779 s each on 16 vCPUs (AMD EPYC, Intel Xeon).", "r²SCAN+rVV10 force constants in VASP, 4 runs (101 atoms): 331 to 630 s each on 16 vCPUs (AMD EPYC, Intel Xeon).", "r²SCAN+rVV10 elastic constants in VASP, 6 runs (101 atoms): 494 to 608 s each on 16 vCPUs (AMD EPYC, Intel Xeon).", "HSE06 levels in VASP, 4 runs (101 atoms): 82 to 126 s each on 16 vCPUs (AMD EPYC, Intel Xeon).", "r²SCAN optical spectrum in VASP, 4 runs (101 atoms): 246 to 565 s each on 16 vCPUs (AMD EPYC, Intel Xeon)."]}